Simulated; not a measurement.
{"formula": "ScMnGa", "space_group": "Imma", "property": "Bader charges", "method": {"name": "r²SCAN, with Bader's analysis of the density", "program": "our DFT code", "known_error": "In our tests on over 100 crystals, our DFT code's and VASP's mean charges of an element differed by 0.01 e in the median, and by about 0.3 e at most, in perchlorates, where our DFT code's match a calculation with all the electrons."}, "notes": ["A Bader charge is not an oxidation state: in a salt it's usually smaller, and in an alloy it also counts how the atoms share the space.", "Our own script averages the atoms' charges, and gives any maximum of the density on a bond between two like atoms of a non-metal or metalloid to those atoms.", "Electrons between the atoms, as in an electride, count as an atom's unless the density has a maximum there.", "The remaining notes are on the crystal's structure and ground state.", "r²SCAN can give a metal moments that are too large, or that the real one lacks, and can choose the wrong order.", "r²SCAN's large moments on Mn made several metals' volumes over 5% too large in our tests."], "caution": "The crystal's structure or ground state is in some doubt; see the notes after the results.", "structure": {"cell": {"a": 5.162, "b": 5.383, "c": 7.402}, "sites": [["Sc", "4e", 0, 0.25, 0.6227], ["Mn", "4c", 0.25, 0.25, 0.25], ["Ga", "4a", 0, 0, 0]], "relaxed_in": "r²SCAN", "starting_structure": "a calculated one from the Alexandria database"}, "values": {"mean_charges_e": {"Sc": 1.42, "Mn": -0.37, "Ga": -1.05}, "mean_basin_volumes_Å3": {"Sc": 12.5, "Mn": 17.8, "Ga": 21.2}}, "ground_state": {"method": "r²SCAN", "program": "our DFT code", "energy_above_hull_meV_per_atom": 35, "magnetic_order": "antiferromagnetic"}, "notes_on_the_results": {"notes": ["The remaining notes are on the crystal's structure and ground state.", "The crystal lies 35 meV per atom above another structure of this formula, one from our own calculations in space group P-62m."]}, "run_times": {"this_property": ["Our DFT code, r²SCAN single point with Bader charges (6 atoms, 10×10×10 k-mesh, spin-polarised): 30 s on 16 vCPUs (AMD EPYC)."]}}